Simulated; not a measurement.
{"formula": "Rh3PtIn4", "space_group": "I4/mmm", "property": "Bader charges", "method": {"name": "r²SCAN, with Bader's analysis of the density", "program": "our DFT code", "known_error": "In our tests on over 100 crystals, our DFT code's and VASP's mean charges of an element differed by 0.01 e in the median, and by about 0.3 e at most, in perchlorates, where our DFT code's match a calculation with all the electrons."}, "notes": ["A Bader charge is not an oxidation state: in a salt it's usually smaller, and in an alloy it also counts how the atoms share the space.", "Our own script averages the atoms' charges, and gives any maximum of the density on a bond between two like atoms of a non-metal or metalloid to those atoms.", "Electrons between the atoms, as in an electride, count as an atom's unless the density has a maximum there.", "The values leave out spin–orbit coupling."], "caution": "The crystal's structure or ground state is in some doubt; see the notes after the results.", "structure": {"cell": {"a": 4.647, "c": 12.42}, "sites": [["Rh", "2a", 0, 0, 0], ["Rh", "4e", 0, 0, 0.2488], ["Pt", "2b", 0, 0, 0.5], ["In", "8g", 0, 0.5, 0.1263]], "relaxed_in": "r²SCAN", "starting_structure": "a calculated one from the Alexandria database"}, "values": {"mean_charges_e": {"Rh": -0.66, "Pt": -1.0, "In": 0.75}, "mean_basin_volumes_Å3": {"Rh": 18.1, "Pt": 20.5, "In": 14.8}}, "ground_state": {"method": "r²SCAN", "program": "our DFT code", "energy_above_hull_meV_per_atom": 49, "magnetic_order": "none"}, "notes_on_the_results": {"notes": ["The remaining notes are on the crystal's structure and ground state.", "Started from a learned potential's guess instead, DFT relaxes the crystal into another form, with space group I4/mmm and 16.76 Å³ per atom, which is 14 meV per atom lower, and which the energy above the hull doesn't count."]}, "run_times": {"this_property": ["Our DFT code, r²SCAN single point with Bader charges (8 atoms, 800 k-points): 20 s on 4 vCPUs (AMD EPYC)."]}}